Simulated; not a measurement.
{"formula": "Co2TaSe3", "space_group": "P2_1/m", "property": "orbital make-up of the electronic states", "method": {"name": "r²SCAN+rVV10, with Löwdin's projections of the states", "program": "our DFT code", "known_error": "In our tests on 61 crystals, our DFT code and VASP agreed within 0.05 eV on a centre and 1 point on a share nine times in ten, but another choice of orbitals often changes a share by 10 to 60% of itself, and typically moves a centre by 0.1 eV, or by 0.3 for an early metal's d and 0.7 for a metal's p."}, "notes": ["Our DFT code projects the states on free atoms' orbitals, made orthogonal by Löwdin's method, and our own script averages over energy, so counts and shares are approximate.", "A shell's centre is the mean energy of the middle 80% of its filled states, over all its element's atoms, and its marks are the means around their 10% and 90% points. Its count includes its share of the bonds, so a formally empty shell has one too.", "Energies are from the Fermi level, and states are counted down to −12 eV, or −17 for Ta 5d and Se 4p. A shell may have gaps between its marks, so its centre is a mean and needn't be a level. Weight in a distant band can pull a mark far out, and the centre too.", "Densities of states are of both spins, and are converged to about 5%, except beside narrow peaks and in dips. Those at the Fermi level are averaged over about 0.1 eV, so beside a steep edge they take in its tail.", "The rest of the states lies in shells that aren't named, such as most elements' outer s, or in no orbital, as between the atoms. Most metals' empty p shells aren't projected on, so their neighbours' counts and shares take in part of that weight.", "These states are calculated without spin–orbit coupling, which would split Se 4p and Ta 5d.", "The remaining notes are on the crystal's structure and ground state.", "r²SCAN+rVV10 can give a metal moments that are too large, or that the real one lacks, and can choose the wrong order.", "r²SCAN puts the magnetic metals Cr, Fe and Co too low in energy beside many of their compounds, so this crystal's energy above the hull may be too high."], "caution": "The crystal's structure or ground state is in some doubt; see the notes after the results.", "values": {"filled_shells": {"Co 3d": {"electrons_per_atom": 7.7, "centre_eV": -2.64, "lower_mark_eV": -4.9, "upper_mark_eV": -1.0}, "Ta 5d": {"electrons_per_atom": 4.0, "centre_eV": -3.72, "lower_mark_eV": null, "upper_mark_eV": -1.1}, "Se 4p": {"electrons_per_atom": 4.5, "centre_eV": -4.31, "lower_mark_eV": -6.4, "upper_mark_eV": -1.6}}, "states_at_the_fermi_level_per_eV_per_atom": 0.044, "mean_states_per_eV_per_atom_in_ranges_from_the_fermi_level": {"−1.5 to 0 eV": 0.66, "−0.3 to 0 eV": 0.059, "0 to 0.3 eV": 0.36, "0 to 1.5 eV": 0.54}, "shares_at_the_fermi_level_percent": {"Co 3d": 44, "Se 4p": 29, "Ta 5d": 23, "the rest": 4}, "states_at_the_fermi_level_per_eV_per_atom_of_its_element": {"Co 3d": 0.058, "Ta 5d": 0.061, "Se 4p": 0.025}}, "structure": {"cell": {"a": 6.977, "b": 3.612, "c": 9.619, "beta": 103.17}, "sites": [["Co", "2e", 0.0447, 0.25, 0.4283], ["Co", "2e", 0.6114, 0.25, 0.0843], ["Ta", "2e", 0.2066, 0.25, 0.7006], ["Se", "2e", 0.5637, 0.25, 0.8266], ["Se", "2e", 0.7252, 0.25, 0.4919], ["Se", "2e", 0.9617, 0.25, 0.171]], "relaxed_in": "r²SCAN+rVV10", "starting_structure": "a calculated one from the Alexandria database"}, "ground_state": {"method": "r²SCAN+rVV10", "program": "our DFT code", "energy_above_hull_meV_per_atom": 75, "magnetic_order": "antiferromagnetic", "kind_of_order_is_decided_in_this_method": false}, "notes_on_the_results": {"notes": ["Part of Ta 5d lies far down, among the s bands, which pull its lower mark down to −8.8 eV, so that isn't given as a value.", "Within 1.5 eV of the Fermi level the density of states, per eV and atom and averaged over about 0.1 eV, is highest (1.36) at −1.15 eV. Within 1.5 eV of the Fermi level it is lowest (0.033) at −0.05 eV.", "The remaining notes are on the crystal's structure and ground state.", "The magnetic order is undecided, since the lowest states are too close to rank with confidence.", "Against the structure on which the magnetic orders were first compared, the lowest one's relaxation strains the crystal by up to 1.7% and shifts atoms by up to 0.15 Å.", "The ground state's bands, in r²SCAN+rVV10, touch or overlap only slightly, and that functional can close a real gap."]}, "run_times": {"this_property": ["Our DFT code, r²SCAN+rVV10 single point with density of states (24 atoms, 120 k-points, 630-point k-mesh for the density of states, spin-polarised): 15 min on 16 vCPUs (Intel Xeon)."]}}